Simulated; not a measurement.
{"formula": "YAm3Ti4O12", "space_group": "P1", "property": "magnetic ground state among collinear orders", "method": {"name": "r²SCAN+U (U = 1.4 eV on Ti)", "program": "dft", "known_error": "On oxides and halides with a U in our tests, it told rightly whether a magnet has a net moment or is an antiferromagnet in 158 of 184, missed measured ordered moments by 0.3 μB on average, and gave an order to 10 of 11 that really have none."}, "notes": ["The moments are spins alone, and a site's is that within a sphere whose radius is about 0.4 of its atom's shortest bond.", "A label such as Am3 counts that element's sites, in the structure's order.", "The values with spin–orbit coupling rest on a further run, with no atom moved and the spins started along c. All the others leave it out.", "The polarisation is averaged over about 0.1 eV.", "Nearly all the compounds of Am from which the hull is built are copies of like elements' compounds, so a missing competing phase is likelier than usual.", "A partly filled 5f shell has several states in r²SCAN, and a calculation can end in one that is up to 0.1 eV per atom above the lowest, with another gap and another ranking of the magnetic orders. An order of the 5f electrons can distort a crystal far more here than it really does: in our tests it strained a cubic one by 3.5%. In our tests against measurement, r²SCAN bound trivalent americium too weakly, by about 0.8 eV for each Am atom, and tetravalent by 0.4. So it can make americium divalent where it really isn't.", "The moments on americium are the spins alone, without the orbital moment. In trivalent americium, the usual kind, the orbital moment cancels the spin, so americium may really have no moment."], "caution": "Some of these results are doubtful; see the notes after them.", "values": {"magnetic_order": "ferrimagnetic", "kind_of_order_is_decided_in_this_method": false, "net_moment_μB_per_formula_unit": 6.0, "magnetisation_T": 0.29, "site_moments_μB": {"Am3": 5.87, "Am2": 5.89, "Am1": -5.9, "Ti4": 0.23, "Ti3": -0.6, "Ti2": 0.06, "Ti1": -0.06}, "spin_polarisation_at_fermi_level_percent": 73, "with_spin_orbit": {"sizes_of_spin_moments_μB": {"Am": 5.67, "Ti": {"from": 0.03, "to": 0.61}}, "net_spin_moment_μB_per_formula_unit": 6.12}, "without_it_on_the_same_k_points": {"sizes_of_spin_moments_μB": {"Am": 5.89, "Ti": {"from": 0.06, "to": 0.6}}, "net_spin_moment_μB_per_formula_unit": 6.0}, "list_of_orders": [{"order": "parallel spins (0.4 μB on Ti)", "energy_meV_per_magnetic_atom": 0}, {"order": "spins opposed in 1/3 of the Am–Ti pairs at 3.20 Å, all of the Am–Am pairs at 3.78 Å, none of the Ti–Ti pairs at 3.90 Å, none of the Am–Am pairs at 5.27 Å and none at 5.29 Å", "energy_meV_per_magnetic_atom": 12.7}, {"order": "spins opposed in 1/3 of the Am–Ti pairs at 3.20 Å, all of the Am–Am pairs at 3.78 Å, none of the Ti–Ti pairs at 3.90 Å, all of the Am–Am pairs at 5.27 Å and all at 5.29 Å", "energy_meV_per_magnetic_atom": 14.6}]}, "structure": {"cell": {"a": 5.497, "b": 5.563, "c": 7.778, "alpha": 90.19, "beta": 90, "gamma": 90.02}, "sites": [["Y", "1a", 0, 0, 0], ["Am", "1a", 0.021, 0.8913, 0.4979], ["Am", "1a", 0.4944, 0.3818, 0.4974], ["Am", "1a", 0.5203, 0.4923, 0.9961], ["Ti", "1a", 0.0107, 0.4421, 0.2477], ["Ti", "1a", 0.0117, 0.4419, 0.7476], ["Ti", "1a", 0.5095, 0.9376, 0.2459], ["Ti", "1a", 0.5103, 0.9378, 0.7483], ["O", "1a", 0.0868, 0.4083, 0.9966], ["O", "1a", 0.2108, 0.1497, 0.2808], ["O", "1a", 0.2204, 0.1537, 0.711], ["O", "1a", 0.2974, 0.6435, 0.2878], ["O", "1a", 0.2973, 0.6489, 0.7073], ["O", "1a", 0.4051, 0.9283, 0.9935], ["O", "1a", 0.5829, 0.9404, 0.5018], ["O", "1a", 0.7308, 0.2235, 0.1982], ["O", "1a", 0.7325, 0.2178, 0.7965], ["O", "1a", 0.8103, 0.7351, 0.8031], ["O", "1a", 0.8163, 0.7361, 0.1932], ["O", "1a", 0.9298, 0.4512, 0.4983]], "relaxed_in": "r²SCAN+U (U = 1.4 eV on Ti)", "starting_structure": "a guess, made by putting other elements into another crystal's structure, with its cell estimated from like compounds, by learned potentials and a fit to DFT's volumes"}, "ground_state": {"method": "r²SCAN+U", "program": "dft", "energy_above_hull_meV_per_atom": 16}, "notes_on_the_results": {"notes": ["By their coarse meshes of k-points, the list's energies can be several meV off.", "The crystal's relaxation began in space group Pm with 20 atoms in the primitive cell, and didn't keep that symmetry.", "The magnetic order is undecided, since the lowest states are too close to rank with confidence. One of them has a net moment of 8.0 μB per formula unit, and the values are for another. Spins are opposed in all of the Am3–Ti3 pairs at 3.14 Å and in none of the Am3–Ti4 pairs at 3.14 Å. The pairs that O bridges at over 140° are Ti–O–Ti at 3.87 Å (147°) and 3.91 Å (157°), all opposed; Am–O–Am at 5.25 Å (157 to 162°), all opposed; and Am–O–Am at 5.50 Å (160 to 168°) and 5.56 Å (159 to 160°), all parallel.", "This is the lowest state found from 42 collinear starts. The list's distances and energies, per magnetic atom, are from rougher runs with fewer k-points, on the structure relaxed from parallel spins. The order that ends lowest has half of Am–Ti at 3.20 Å, all of Am–Am at 3.78 Å, all of Ti–Ti at 3.90 Å, all of Am–Am at 5.27 Å and all at 5.29 Å opposed. With the two compared states relaxed and with the full k-points, this state lies 1.8 meV per magnetic atom below parallel spins. The list leaves out further states, from +17.4 up. The atoms that count as magnetic here are all of the Am and half of the Ti.", "The electrons with a U may settle in several states, and this is the lowest that a search found in this cell. The orbitals with a U have less symmetry than the starting structure, and the atoms were free to follow.", "The minority spin has a gap of 0.18 eV, with the Fermi level within 0.05 eV of its upper edge. r²SCAN puts the filled 5f levels of americium too high and the empty ones too low, which can close a gap, and then makes its magnetic order and spin polarisation unreliable.", "The crystal comes out as a metal with its U, which suits insulators: a U favours moments, and an order of charges or orbitals that would open a gap can be missed.", "Spin–orbit coupling takes the ground state's density of states at the Fermi level from 0.07 to 0.46 per eV per atom."]}}